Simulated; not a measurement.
{"material": "amorphous Si₉₃Ca₇ oxynitride with 51% N", "family": "silicate glasses and oxynitrides", "design": {"base": "Si", "second": "Ca", "second_percent": 7, "third": null, "third_percent": 0, "fourth": null, "fourth_percent": 0, "nitrogen": 51}, "nominal_atomic_percent": {"Ca": 2.76, "N": 30.9, "O": 29.69, "Si": 36.65}, "method": "One cell of this glass, which learned potentials quenched from the melt and DFT then relaxed. One cell's values scatter about the glass's. Springs kept the hot anions from pairing. So fast a quench leaves more disorder than a real glass has, and the composition may really crystallise or unmix. VASP then calculated the cells in r²SCAN+rVV10 at one k-point, without spin. A cell counts as relaxed if no force is over 0.15 eV/Å. A learned potential proposes how the ions follow a strain or a field, and directions in which it slides are pinned. That can leave one cell's modulus a fifth too high. The moduli are Voigt's averages, an upper bound. Neighbours are counted within 1.32 times the cation's usual distance to its three nearest anions, and their means are over the cations. The mean bond length averages each kind of bond's median. The formation energy is from the elements' crystals and molecules, whose runs had their own cutoff and k-meshes, with no correction. The electrons' responses are plain r²SCAN's. The spectrum is of independent electrons on a finer mesh, with the empty bands raised by HSE06's shift. Tauc's line is fitted where α is 30,000 to 200,000 per cm, and no gap is given where it ends well below the cells' lowest transitions. The index is at 633 nm, from ε∞ in a finite field, with that spectrum's dispersion.", "check_against_measurements": {"summary": "Against measurements on dense films and bulk glasses of oxides and oxynitrides, this method's mean error, and its root-mean-square error in a change, were: density 1% low and 5% (45 cases); Young's modulus 18% low and 21% (29 cases); index 1% high and 3% (34 cases); dielectric constant κ 3% low and 37% (76 cases); Tauc gap 13% low and 23% (31 cases, and 1 with no value). Over amorphous materials of all sorts, they were 1% high and 2% for 50 bond lengths, and 1% high and 13% for 53 coordination numbers. No formation energy or thermal conductivity was compared.", "properties": {"density": {"bar": "met", "least_change_taken_as_resolved": "12%"}, "Young's modulus": {"bar": "missed, with an error in a change of 21% (23% among films), against a bar of 11% and 64% for predicting no change", "least_change_taken_as_resolved": "26%"}, "refractive index": {"bar": "missed, with an error in a change of 4.1% among films, against a bar of 3.5% and 19% for predicting no change", "least_change_taken_as_resolved": "7%"}, "dielectric constant κ": {"bar": "missed, with an error in a change of 37% (45% among films), against a bar of 15% and 90% for predicting no change", "least_change_taken_as_resolved": "57%"}, "Tauc gap": {"bar": "missed, with an error in a change of 23%, against a bar of 9% and 39% for predicting no change", "least_change_taken_as_resolved": "26%"}, "mean bond length": {"bar": "missed, with an error in a change of 2.7% among films, against a bar of 2% and 22% for predicting no change", "least_change_taken_as_resolved": "4%"}, "mean coordination number": {"bar": "missed, with an error in a change of 13% (15% among films), against a bar of 10% and 69% for predicting no change", "least_change_taken_as_resolved": "17%"}}}, "atoms_in_the_cell": {"Ca": 3, "N": 30, "O": 28, "Si": 35}, "density_g_per_cm3": 2.722, "youngs_modulus_gpa": 146.362, "mean_coordination": 4.132, "mean_bond_length_angstrom": 1.771, "formation_energy_ev_per_atom": -1.893, "static_dielectric_constant": 7.091, "refractive_index": 1.774, "tauc_gap_ev": 5.363, "bulk_modulus_gpa": 100.377, "shear_modulus_gpa": 58.22, "electronic_dielectric_constant": 3.082, "hse06_gap_between_levels_at_gamma_ev": 4.51, "failures": [], "structure_from_the_learned_potential": {"cubic_cell_side_angstrom": 10.65, "positions_angstrom": {"Ca": [[5.896, 8.708, 7.198], [0.216, 9.244, 3.664], [8.649, 3.502, 9.719]], "N": [[4.74, 2.261, 8.135], [7.162, 5.242, 9.279], [0.765, 4.667, 2.103], [10.031, 2.477, 3.25], [8.17, 8.938, 1.565], [9.971, 5.953, 6.106], [4.949, 10.226, 4.51], [2.338, 6.751, 6.371], [7.46, 1.593, 8.845], [4.043, 5.561, 4.579], [1.351, 6.777, 4.032], [6.156, 10.194, 0.71], [8.801, 9.944, 9.671], [2.559, 4.212, 0.284], [10.52, 7.585, 1.925], [5.829, 2.362, 5.518], [6.053, 4.803, 6.62], [6.431, 7.695, 10.42], [2.084, 6.953, 1.135], [3.399, 0.731, 10.336], [0.565, 2.139, 6.075], [9.117, 8.546, 5.298], [2.314, 0.844, 7.409], [4.848, 6.785, 8.201], [1.865, 2.778, 8.784], [8.577, 3.343, 5.327], [3.425, 8.439, 3.958], [7.899, 6.133, 1.451], [1.373, 9.889, 1.505], [2.319, 5.777, 9.049]], "O": [[9.75, 0.506, 4.773], [8.59, 0.958, 1.178], [7.286, 2.149, 3.208], [3.533, 0.309, 2.385], [3.029, 3.619, 2.979], [6.251, 4.42, 3.929], [0.584, 8.534, 9.96], [4.425, 6.144, 0.182], [10.143, 1.458, 8.563], [5.35, 10.387, 8.896], [9.846, 8.074, 7.831], [10.587, 4.402, 9.614], [4.039, 8.716, 10.257], [8.668, 10.537, 7.074], [6.027, 0.231, 6.832], [9.465, 5.19, 3.585], [2.152, 0.218, 4.671], [3.633, 4.41, 7.11], [8.856, 3.495, 1.423], [1.644, 1.985, 1.442], [9.027, 7.288, 10.228], [5.651, 7.467, 5.165], [3.213, 2.615, 5.302], [7.586, 6.036, 5.064], [5.732, 8.136, 2.607], [7.524, 7.113, 7.326], [7.367, 10.644, 4.772], [1.509, 4.479, 5.121]], "Si": [[4.718, 10.227, 10.374], [3.27, 5.946, 7.651], [6.994, 3.114, 4.516], [2.028, 3.542, 1.709], [3.381, 10.197, 3.809], [9.947, 4.065, 2.552], [6.479, 5.865, 7.893], [0.959, 5.974, 5.558], [1.499, 4.258, 9.525], [8.622, 2.096, 2.29], [0.857, 1.842, 7.77], [2.386, 0.543, 1.182], [1.105, 8.392, 0.849], [5.144, 8.538, 4.041], [3.181, 1.654, 8.764], [2.85, 5.86, 0.07], [9.909, 2.178, 4.936], [8.714, 10.124, 5.52], [5.987, 0.667, 5.284], [7.946, 10.281, 0.506], [8.944, 7.414, 1.393], [7.503, 6.335, 10.488], [9.06, 7.421, 6.55], [1.016, 6.357, 2.373], [6.009, 1.102, 8.237], [8.748, 0.578, 8.521], [3.006, 4.111, 4.524], [8.871, 5.071, 5.086], [2.964, 6.966, 4.701], [4.886, 7.347, 9.881], [5.895, 5.653, 5.001], [2.151, 1.444, 5.791], [6.509, 8.571, 1.273], [4.97, 3.426, 6.838], [9.737, 8.498, 9.36]]}}, "structure_relaxed_by_dft": {"cubic_cell_side_angstrom": 10.634, "positions_angstrom": {"Ca": [[5.784, 8.7, 7.165], [0.233, 9.22, 3.688], [8.644, 3.473, 9.7]], "N": [[4.729, 2.249, 8.116], [7.181, 5.236, 9.257], [0.735, 4.674, 2.08], [10.007, 2.507, 3.227], [8.168, 8.937, 1.552], [9.947, 5.949, 6.122], [4.922, 10.209, 4.513], [2.35, 6.739, 6.363], [7.448, 1.573, 8.838], [4.038, 5.534, 4.57], [1.346, 6.757, 4.04], [6.153, 10.192, 0.696], [8.801, 9.922, 9.637], [2.551, 4.19, 0.303], [10.523, 7.593, 1.941], [5.8, 2.374, 5.492], [6.039, 4.804, 6.615], [6.432, 7.656, 10.439], [2.091, 6.933, 1.146], [3.385, 0.726, 10.321], [0.543, 2.099, 6.063], [9.106, 8.541, 5.279], [2.298, 0.822, 7.4], [4.848, 6.761, 8.204], [1.87, 2.771, 8.767], [8.555, 3.332, 5.316], [3.417, 8.414, 3.935], [7.968, 6.096, 1.445], [1.398, 9.866, 1.538], [2.329, 5.752, 9.048]], "O": [[9.733, 0.503, 4.689], [8.593, 0.979, 1.137], [7.272, 2.139, 3.184], [3.55, 0.328, 2.369], [2.967, 3.603, 3.002], [6.279, 4.443, 3.903], [0.609, 8.538, 9.954], [4.429, 6.107, 0.187], [10.13, 1.48, 8.589], [5.317, 10.358, 8.869], [9.843, 8.075, 7.806], [10.572, 4.387, 9.602], [4.045, 8.69, 10.279], [8.723, 10.595, 7.02], [6.044, 0.23, 6.814], [9.451, 5.204, 3.601], [2.125, 0.205, 4.634], [3.623, 4.404, 7.087], [8.806, 3.509, 1.405], [1.609, 1.973, 1.438], [9.046, 7.282, 10.217], [5.618, 7.448, 5.166], [3.188, 2.586, 5.306], [7.576, 6.049, 5.088], [5.75, 8.126, 2.613], [7.489, 7.147, 7.329], [7.349, 10.634, 4.747], [1.483, 4.461, 5.148]], "Si": [[4.705, 10.213, 10.363], [3.273, 5.939, 7.652], [6.978, 3.114, 4.487], [1.99, 3.53, 1.719], [3.366, 10.171, 3.778], [9.892, 4.098, 2.529], [6.476, 5.867, 7.887], [0.949, 5.969, 5.573], [1.503, 4.24, 9.52], [8.614, 2.1, 2.271], [0.851, 1.836, 7.761], [2.38, 0.55, 1.181], [1.131, 8.378, 0.859], [5.134, 8.525, 4.034], [3.175, 1.641, 8.746], [2.853, 5.834, 0.086], [9.885, 2.172, 4.909], [8.705, 10.123, 5.483], [5.972, 0.676, 5.264], [7.944, 10.277, 0.487], [8.957, 7.415, 1.396], [7.52, 6.307, 10.483], [9.022, 7.419, 6.536], [1.013, 6.346, 2.38], [5.996, 1.091, 8.223], [8.745, 0.578, 8.5], [2.982, 4.092, 4.546], [8.852, 5.065, 5.098], [2.965, 6.939, 4.688], [4.896, 7.322, 9.885], [5.882, 5.646, 4.999], [2.127, 1.41, 5.781], [6.507, 8.581, 1.274], [4.968, 3.421, 6.83], [9.747, 8.486, 9.338]]}}, "run_times": ["melt and quench on the learned potential PET-MAD-S 1.6 (with VASP's single points, to correct its pressure), 6 runs (96 to 104 atoms): 6,716 to 7,611 s each on 4 vCPUs (AMD EPYC).", "r²SCAN+rVV10 relaxation in VASP, 6 runs (96 to 104 atoms): 230 to 406 s each on 16 vCPUs (AMD EPYC, Intel Xeon).", "r²SCAN response to a field in VASP, 4 runs (96 to 104 atoms): 1,003 to 1,874 s each on 16 vCPUs (AMD EPYC, Intel Xeon).", "r²SCAN+rVV10 force constants in VASP, 4 runs (96 to 104 atoms): 605 to 696 s each on 16 vCPUs (AMD EPYC).", "r²SCAN+rVV10 elastic constants in VASP, 6 runs (96 to 104 atoms): 673 to 894 s each on 16 vCPUs (AMD EPYC, Intel Xeon).", "HSE06 levels in VASP, 4 runs (96 to 104 atoms): 147 to 184 s each on 16 vCPUs (AMD EPYC).", "r²SCAN optical spectrum in VASP, 4 runs (96 to 104 atoms): 613 to 1,034 s each on 16 vCPUs (AMD EPYC)."]}